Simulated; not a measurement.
{"title": "On NiCl₂(10-14), one Ni atom takes 1 en", "sort": "ligand addition", "process": "A model of a step in thermal atomic layer etching. Materials and reagents are varied systematically, so this pair needn't be a known or workable etch.", "surface": "NiCl₂(10-14). The reacting atom is one of the top Ni atoms, chosen for its low coordination. It starts with 5 Cl as neighbours, of which no Cl is terminal.", "notation": "Each energy is that of its equation's right side less the left, so it's negative where energy is released. What isn't in square brackets is a gas. en is ethylenediamine.", "series": [{"series": "On chlorides, heavier halides and chlorinated surfaces, a metal atom takes 1 en", "what_changes": "the surface", "here": "NiCl₂(10-14)"}, {"series": "On the (10-14) face of a dichloride of the CdCl₂ type, a metal atom takes 1 en", "what_changes": "the compound", "here": "NiCl₂"}, {"series": "On NiCl₂(10-14), one Ni atom takes 1 of a neutral base", "what_changes": "the ligand", "here": "en"}], "method": {"slab": "The slab was cut from the crystal, at r²SCAN+rVV10's lattice, as a stoichiometric and nonpolar one whose ending the learned potential PET-MAD chose. Both its sides were relaxed in r²SCAN+rVV10 before its lowest atoms were held. Its ions start in high spin, all parallel. The searches for lower electronic states keep that order, and no Hubbard U is used. For this record DFT relaxed all but the 18 held atoms of the slab's 72 (Ni₂₄Cl₄₈), in a periodic cell of 12.48 by 12.48 Å at 112° (1.44 nm²) that is 27.5 Å high.", "dft": "Plane-wave PAW DFT in our DFT code, with a cutoff of 570 eV (around which the plane waves fade out), the Γ point alone, Gaussian smearing of 0.02 eV and a dipole correction. Each gas is one molecule in a box, at the same cutoff. Structures were converged on r²SCAN+rVV10's own forces, to 0.03 eV/Å unless a doubt says otherwise, by our optimiser, in which a learned potential only chooses the next point. Each energy is then a single point with a search for lower electronic states, magnetic ones included. The values in HSE06-D3(BJ), rev-vdW-DF2, RPBE and ωB97M-V are such single points on r²SCAN+rVV10's structures, and not those methods' own minima or saddles. RPBE has no dispersion term, so can put a state that dispersion binds, as it does a large adsorbed molecule, far too high. VASP 6.6.1 repeated r²SCAN+rVV10's single points, with its own PAW datasets and a cutoff of 600 eV.", "search": "Each changed surface was searched with the potential PET-MAD-S 1.6, learned from r²SCAN without spin, with D3(BJ) added, in 144 to 480 relaxations from random starts, short hot dynamics, ligands placed anew and hops of anions. That potential was shown Mg in place of Ni, and Zn for the reacting atom. The lowest forms were then annealed and ranked again by a second learned potential, for further starts. Only forms in which every ligand is whole and bonded to the reacting atom, and no other metal atom has moved by over 1.6 Å, were counted. Those counts include a deeper search, from new starts and with more moves of anions, for the surface without its Ni atom and 2 Cl. The vacancy was also searched without the limit on moves, which gained 0.1 eV at most. Molecules' shapes and spins were searched with the learned potential OrbMol-v2. DFT relaxed the lowest one or few of each, and its own lowest is given. A lower form may exist.", "crystal": "The bulk crystal is NiCl₂ in the space group R-3m, relaxed in r²SCAN+rVV10, with a 7×7×7 mesh of k-points. It starts as a ferromagnet, and its largest moment in μB ends at 1.7 in HSE06-D3(BJ), 1.5 in RPBE, 1.4 in rev-vdW-DF2, 1.6 in r²SCAN+rVV10 and 1.7 in ωB97M-V."}, "known_errors": ["This sort of step hasn't been checked against measurements on surfaces.", "A search with twice the effort and another seed led DFT to a form of one of the changed surfaces over 0.1 eV lower in 11 of 46 repeated cases (by up to 1.33 eV). Those repeats were made without any deeper search. On halides, slabs with 1.5 to 2.1 times the atoms changed 12 cases' energies by 0.076 eV on average (2.1% of their mean size), and by at most 0.22. VASP, on the same structures and where it found the same total moments, changed 26 cases' energies by 0.035 eV on average (1.3% of their mean size), and by at most 0.18. A finer k-mesh changed 24 cases' energies by 0.007 eV on average (0.2% of their mean size), and by at most 0.08.", "With two or more ligands on the atom, one search alone can miss a far lower form. ", "Molecules and crystals passed our check of the changes between like cases, against measured or tabulated enthalpies, which include the vibrations that these energies lack. r²SCAN+rVV10's mean errors, with their shares of the enthalpies' mean size, were 0.17 eV (5%) for 19 sublimations of halides, 0.10 eV (9%) for 13 gaseous dimers and adducts, 0.31 eV (33%) for 9 gas reactions that each exchange two to four F for Cl (half of it from InF₃ alone) and 0.33 eV (35%) for 4 reactions that form gaseous acetylacetonates. In the first two groups its values mostly lie above the enthalpies. On r²SCAN+rVV10's structures the four shares were 4, 8, 50 and 52% in HSE06-D3(BJ); 11, 10, 39 and 46% in rev-vdW-DF2; 43, 42, 41 and 53% in RPBE; 4, 5, 35 and 24% in ωB97M-V.", "Energies are electronic ones, extrapolated to no smearing, with no zero-point, thermal or entropy terms and no spin–orbit coupling. They hold for this slab and coverage, and the slab's size wasn't varied for this case.", "These are differences between minima. No barrier was calculated, nor any decomposition of the ligands, and each gas is the one written molecule, though some would condense or form larger ones."], "values": [{"quantity": "energy to take up the last ligand", "definition": "[the starting surface] + en → [the surface with 1 en on its Ni atom]", "eV": {"r²SCAN+rVV10": -2.23, "HSE06-D3(BJ)": -2.07, "rev-vdW-DF2": -1.99, "RPBE": -0.98, "ωB97M-V": -2.23, "r²SCAN+rVV10 in VASP": -2.25}, "agreement": "The 4 methods with dispersion agree on the sign, and span 0.24 eV, or 11% of r²SCAN+rVV10's value. RPBE, without dispersion, has the same sign as r²SCAN+rVV10."}, {"quantity": "energy for the atom to leave with its ligands", "definition": "[the surface with 1 en on its Ni atom] → [the surface without its Ni atom and 2 Cl] + NiCl₂(en)", "eV": {"r²SCAN+rVV10": 3.27, "HSE06-D3(BJ)": 3.06, "rev-vdW-DF2": 2.85, "RPBE": 0.94, "ωB97M-V": 3.35, "r²SCAN+rVV10 in VASP": 3.27}, "agreement": "The 4 methods with dispersion agree on the sign, and span 0.50 eV, or 15% of r²SCAN+rVV10's value. RPBE, without dispersion, has the same sign as r²SCAN+rVV10."}, {"quantity": "energy for the atom to leave as its plain halide", "definition": "[the starting surface] → [the surface without its Ni atom and 2 Cl] + NiCl₂", "eV": {"r²SCAN+rVV10": 3.42, "HSE06-D3(BJ)": 3.31, "rev-vdW-DF2": 2.75, "RPBE": 1.39, "ωB97M-V": 3.47, "r²SCAN+rVV10 in VASP": 3.38}, "agreement": "The 4 methods with dispersion agree on the sign, and span 0.72 eV, or 21% of r²SCAN+rVV10's value. RPBE, without dispersion, has the same sign as r²SCAN+rVV10."}, {"quantity": "energy of the whole removal from this site", "definition": "[the starting surface] + en → [the surface without its Ni atom and 2 Cl] + NiCl₂(en)", "eV": {"r²SCAN+rVV10": 1.04, "HSE06-D3(BJ)": 0.99, "rev-vdW-DF2": 0.85, "RPBE": -0.04, "ωB97M-V": 1.12, "r²SCAN+rVV10 in VASP": 1.02}, "agreement": "The 4 methods with dispersion agree on the sign, and span 0.27 eV, or 26% of r²SCAN+rVV10's value. RPBE, without dispersion, has the opposite sign to r²SCAN+rVV10."}, {"quantity": "energy of the whole removal from the bulk crystal", "definition": "[one Ni atom's share of the bulk crystal] + en → NiCl₂(en)", "eV": {"r²SCAN+rVV10": 0.23, "HSE06-D3(BJ)": 0.25, "rev-vdW-DF2": 0.14, "RPBE": -0.54, "ωB97M-V": 0.28}, "agreement": "The 4 methods with dispersion agree on the sign, and span 0.14 eV, or 61% of r²SCAN+rVV10's value. RPBE, without dispersion, has the opposite sign to r²SCAN+rVV10."}], "states": {"about": "All of these are r²SCAN+rVV10's, unless a key names another method. An atom's number is its place in the cell, and a bonded neighbour is any atom within about 1.3 times the sum of the covalent radii. Atoms' moments are Hirshfeld's. A slab's gap and edges are those of the whole thin slab at its k-points, surface states and underside included, so they aren't the material's own. Where a molecule has no bound empty level, its LUMO is a state of its box. The dipole is the whole cell's, and is positive where its positive end is on top. Numbers differ from state to state. Positions are those of the reacting atom, its ligands and their bonded neighbours, or of the atoms around a vacancy, with the vacuum along +z.", "each": [{"state": "the starting surface", "formula": "Ni₂₄Cl₄₈", "bonded_neighbours_Å": {"Ni23": "Cl61 2.30, Cl66 2.30, Cl48 2.32, Cl58 2.41, Cl57 2.41"}, "bonds_that_tie_it_to_the_surface_Å": {"Ni23": [2.3, 2.3, 2.32, 2.41, 2.41]}, "bader_charges_e": {"Ni23": 1.11}, "moments_muB": {"cell": 48.0, "Ni23": 1.62, "sizes on the other Ni": "1.59 to 1.62"}, "gap_eV": {"r²SCAN+rVV10": 1.77, "HSE06-D3(BJ)": 3.66}, "band_edges_from_the_vacuum_eV": {"r²SCAN+rVV10": {"highest_filled": -6.74, "lowest_empty": -4.97}, "HSE06-D3(BJ)": {"highest_filled": -7.54, "lowest_empty": -3.88}}, "dipole_e_Å": 0.0, "positions_Å": "Ni23 9.66 1.98 13.49; Cl48 9.74 2.10 11.17; Cl57 9.17 4.34 13.56; Cl58 12.03 2.41 13.56; Cl61 10.26 -0.20 13.86; Cl66 7.41 1.73 13.87"}, {"state": "the surface with 1 en on its Ni atom", "formula": "Ni₂₄C₂H₈N₂Cl₄₈", "other_starts_relaxed_by_dft_lie_higher_by_eV": [0.0, 0.0, 0.0], "bonded_neighbours_Å": {"Ni23": "N73 2.07, Cl61 2.33, Cl66 2.39, Cl48 2.43, Cl58 2.44, Cl57 2.48"}, "bonds_that_tie_it_to_the_surface_Å": {"Ni23": [2.33, 2.39, 2.43, 2.44, 2.48]}, "ligands'_bonds_to_metal_atoms_Å": ["en: N73–Ni23 2.07, N76–Ni24 2.07"], "rise_from_its_starting_place_Å": 0.19, "bader_charges_e": {"Ni23": 1.13, "N73": -1.05, "N76": -1.05, "sum over the ligands": 0.26}, "moments_muB": {"cell": 48.0, "Ni23": 1.6, "sizes on the other Ni": "1.59 to 1.62"}, "gap_eV": {"r²SCAN+rVV10": 1.63, "HSE06-D3(BJ)": 3.51}, "band_edges_from_the_vacuum_eV": {"r²SCAN+rVV10": {"highest_filled": -5.26, "lowest_empty": -3.63}, "HSE06-D3(BJ)": {"highest_filled": -6.08, "lowest_empty": -2.57}}, "dipole_e_Å": 1.19, "positions_Å": "Ni23 9.72 2.02 13.68; Ni24 12.52 0.12 13.67; Cl48 9.73 2.12 11.25; Cl57 9.14 4.43 13.58; Cl58 12.10 2.50 13.53; Cl61 10.21 -0.26 13.68; Cl66 7.35 1.76 13.89; N73 9.86 2.24 15.73; C74 10.48 1.27 16.65; C75 12.01 1.24 16.60; N76 12.57 0.17 15.75; H77 8.87 2.32 15.96; H78 10.27 3.17 15.88; H79 10.18 1.51 17.68; H80 10.08 0.28 16.41; H81 12.40 2.20 16.25; H82 12.37 1.10 17.63; H83 12.15 -0.72 15.99; H84 13.56 0.08 15.94"}, {"state": "en", "formula": "C₂H₈N₂", "other_starts_relaxed_by_dft_lie_higher_by_eV": [0.15], "bader_charges_e": {"N4": -1.04}}, {"state": "the surface without its Ni atom and 2 Cl", "formula": "Ni₂₃Cl₄₆", "other_starts_relaxed_by_dft_lie_higher_by_eV": [0.0, 1.11], "bonded_neighbours_Å": {"Cl47": "Ni19 2.32, Ni16 2.32", "Cl57": "Ni23 2.20, Ni19 2.41", "Cl56": "Ni22 2.20, Ni16 2.41", "Ni23": "Cl57 2.20, Cl59 2.24, Cl60 2.29, Cl58 2.30", "Ni22": "Cl56 2.20, Cl63 2.24, Cl54 2.29, Cl45 2.29", "Cl59": "Ni23 2.24, Ni17 2.34", "Ni21": "Cl52 2.36, Cl53 2.37, Cl55 2.38, Cl58 2.40, Cl33 2.40, Cl60 2.44", "Ni17": "Cl61 2.29, Cl33 2.32, Cl59 2.34, Cl48 2.39, Cl60 2.41"}, "moments_muB": {"cell": 46.0, "sizes on the other Ni": "1.59 to 1.64"}, "gap_eV": {"r²SCAN+rVV10": 1.41, "HSE06-D3(BJ)": 3.27}, "dipole_e_Å": 0.2, "positions_Å": "Ni17 15.47 -1.84 13.50; Ni21 15.00 0.59 11.11; Ni22 6.77 4.25 13.47; Ni23 12.85 0.17 13.47; Cl47 9.73 2.09 11.12; Cl56 8.97 4.28 13.61; Cl57 12.05 2.21 13.61; Cl59 13.18 -2.00 13.97"}, {"state": "NiCl₂(en)", "formula": "NiC₂H₈N₂Cl₂", "other_starts_relaxed_by_dft_lie_higher_by_eV": [0.47], "bonded_neighbours_Å": {"Ni1": "N7 2.03, N4 2.03, Cl3 2.18, Cl2 2.18"}, "bader_charges_e": {"Ni1": 1.09, "Cl2": -0.69, "Cl3": -0.69, "N4": -1.06, "N7": -1.06}, "moments_muB": {"molecule": 2.0, "Ni1": 1.65}, "homo_lumo_gap_eV": {"r²SCAN+rVV10": 2.42, "HSE06-D3(BJ)": 4.5}, "positions_Å": "Ni1 7.43 9.29 8.14; Cl2 7.45 10.96 9.54; Cl3 6.97 8.40 6.19; N4 9.29 8.53 8.44; C5 9.09 7.20 9.03; C6 7.96 7.28 10.05; N7 6.76 7.81 9.37; H8 9.78 9.16 9.07; H9 9.81 8.48 7.57; H10 8.81 6.52 8.22; H11 10.00 6.81 9.51; H12 7.79 6.31 10.50; H13 8.22 7.99 10.83; H14 6.09 8.17 10.03; H15 6.32 7.10 8.79"}, {"state": "NiCl₂", "formula": "NiCl₂", "bonded_neighbours_Å": {"Ni1": "Cl3 2.04, Cl2 2.04"}, "bader_charges_e": {"Ni1": 0.99, "Cl3": -0.49}, "moments_muB": {"molecule": 2.0, "Ni1": 1.55, "Cl2": 0.22, "Cl3": 0.22}}]}, "run_times": ["r²SCAN+rVV10 relaxation in our DFT code, with the learned potential PET-MAD choosing the steps, 11 runs (69 to 84 atoms): 149 to 297 s each on 16 vCPUs (AMD EPYC).", "r²SCAN+rVV10 single point in our DFT code, with a search for lower electronic states, 11 runs (69 to 84 atoms): 85 to 208 s each on 16 vCPUs (AMD EPYC).", "search for low forms with the learned potential PET-MAD and D3(BJ), 3 runs (69 to 84 atoms): 491 to 751 s each on 16 vCPUs (AMD EPYC, Intel Xeon).", "search for low forms with the learned potential PET-MAD and D3(BJ), 3 runs (69 to 72 atoms): 618 to 865 s each on 32 vCPUs (AMD EPYC, Intel Xeon).", "rev-vdW-DF2 single point in our DFT code, with a search for lower electronic states, 4 runs (69 to 84 atoms): 68 to 119 s each on 16 vCPUs (AMD EPYC).", "RPBE single point in our DFT code, with a search for lower electronic states, 4 runs (69 to 84 atoms): 42 to 64 s each on 16 vCPUs (AMD EPYC).", "HSE06-D3(BJ) single point in our DFT code, with a search for lower electronic states, 4 runs (69 to 84 atoms): 21 to 29 s each on one H200.", "ωB97M-V single point in our DFT code, with a search for lower electronic states, 4 runs (69 to 84 atoms): 49 to 66 s each on one H200.", "anneals by molecular dynamics, and relaxations with a learned potential, and not DFT, 3 runs (69 to 84 atoms): 103 to 121 s each on one shared H100.", "search for a molecule's low forms with the learned potential OrbMol-v2, 3 runs (3 to 15 atoms): 17 to 60 s each on 8 vCPUs (AMD EPYC).", "r²SCAN+rVV10 relaxation of a molecule in our DFT code, with the learned potential OrbMol-v2 choosing the steps, 5 runs (3 to 15 atoms): 18 to 93 s each on 16 vCPUs (AMD EPYC).", "r²SCAN+rVV10 single point of a molecule in our DFT code, with a search for lower electronic states, 4 runs (3 to 15 atoms): 40 to 110 s each on 8 vCPUs (AMD EPYC).", "rev-vdW-DF2 single point of a molecule in our DFT code, with a search for lower electronic states, 2 runs (3 to 12 atoms): 26 to 54 s each on 8 vCPUs (AMD EPYC).", "RPBE single point of a molecule in our DFT code, with a search for lower electronic states, 2 runs (3 to 12 atoms): 15 to 25 s each on 8 vCPUs (AMD EPYC).", "HSE06-D3(BJ) single point of a molecule in our DFT code, with a search for lower electronic states (12 atoms): 32 s on 8 vCPUs (AMD EPYC).", "ωB97M-V single point of a molecule in our DFT code, with a search for lower electronic states (12 atoms): 86 s on 8 vCPUs (AMD EPYC).", "r²SCAN+rVV10 single point of a molecule in our DFT code, with a search for lower electronic states (15 atoms): 57 s on 16 vCPUs (AMD EPYC).", "rev-vdW-DF2 single point of a molecule in our DFT code, with a search for lower electronic states (15 atoms): 33 s on 16 vCPUs (AMD EPYC).", "RPBE single point of a molecule in our DFT code, with a search for lower electronic states (15 atoms): 23 s on 16 vCPUs (AMD EPYC).", "HSE06-D3(BJ) single point of a molecule in our DFT code, with a search for lower electronic states, 2 runs (3 to 15 atoms): 13 to 14 s each on one H200.", "ωB97M-V single point of a molecule in our DFT code, with a search for lower electronic states, 2 runs (3 to 15 atoms): 22 to 29 s each on one H200.", "r²SCAN+rVV10 single point of the bulk crystal in our DFT code, with a search for lower electronic states (3 atoms): 4 s on 16 vCPUs (AMD EPYC).", "rev-vdW-DF2 single point of the bulk crystal in our DFT code, with a search for lower electronic states (3 atoms): 5 s on 16 vCPUs (AMD EPYC).", "RPBE single point of the bulk crystal in our DFT code, with a search for lower electronic states (3 atoms): 4 s on 16 vCPUs (AMD EPYC).", "HSE06-D3(BJ) single point of the bulk crystal in our DFT code, with a search for lower electronic states (3 atoms): 46 s on 16 vCPUs (AMD EPYC).", "ωB97M-V single point of the bulk crystal in our DFT code, with a search for lower electronic states (3 atoms): 14 s on one H200."]}